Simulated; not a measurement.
{"formula": "VTeS2", "space_group": "P2/m", "property": "relaxed structure and formation energy", "method": {"name": "r²SCAN+rVV10", "program": "dft", "known_error": "On layered crystals in our tests, it missed measured formation enthalpies by 0.08 eV per atom and volumes by 1.9% on average. Its competing phases and elements may have used any of our builds. Put on one zero, their energies agreed within 0.13 meV per atom in nine of ten, but about one magnetic run in fifty ended in another state."}, "notes": ["A learned potential took the relaxation's first steps, and DFT finished it. No distortion of lower symmetry was looked for, except any that an order of spins or orbitals brings, so the crystal may be unstable against one.", "The values with spin–orbit coupling rest on a further run, with no atom moved and the spins started along c. All the others leave it out.", "The hull is built from a list of measured and predicted phases of these elements, in the same method. Most of those were relaxed by a learned potential and then loosely by DFT, which in a few left the potential's cell as it was.", "In our tests the cohesive energies of 22 transition metals missed by 0.4 eV per atom on average, and a compound carries its elements' errors in proportion.", "The states at the Fermi level are averaged over about 0.1 eV.", "A label such as V1 counts that element's sites, in the structure's order.", "The formation energy is relative to bcc V, trigonal Te and orthorhombic S₈.", "Our list of phases has no other structure of this formula, so none was compared.", "Without a U, r²SCAN+rVV10 can turn an insulating sulfide or selenide with moments into a metal, as r²SCAN did GaV₄S₈ in our tests, though most such metals had no gap in HSE06 either.", "r²SCAN+rVV10 can give a metal moments that are too large, or that the real one lacks, and can choose the wrong order."], "caution": "Some of these results are doubtful; see the notes after them.", "values": {"formation_energy_eV_per_atom": -0.731, "energy_above_hull_meV_per_atom": 66, "cohesive_energy_eV_per_atom": 4.13, "band_gap_eV": 0.0, "states_at_fermi_level_per_eV_per_atom": 0.38, "unenhanced_sommerfeld_coefficient_mJ_per_K2_per_mol_of_atoms": 0.9, "density_g_per_cm3": 4.51, "volume_Å3_per_atom": 22.33, "magnetic_order": "ferromagnetic", "kind_of_order_is_decided_in_this_method": false, "net_moment_μB_per_formula_unit": 0.8, "formation_energy_with_spin_orbit_eV_per_atom": -0.733, "band_gap_with_spin_orbit_eV": 0.0, "states_at_fermi_level_with_spin_orbit_per_eV_per_atom": 0.39, "dimensions_of_bonding": 2, "is_polar": false, "nearest_neighbours_Å": {"V–S": 2.34, "Te–Te": 2.81}, "neighbours": {"V1": "6 S (4 at 2.34 and 2 at 2.35 Å) [VS₆ octahedron, angles 85 to 95°]", "V2": "6 S (4 at 2.35 and 2 at 2.36 Å) [VS₆ octahedron, angles 85 to 95°]", "Te": "4 Te (1 at 2.81, 1 at 3.16 and 2 at 3.18 Å)", "S1": "3 V at 2.35 Å", "S2": "3 V (2 at 2.34 and 1 at 2.36 Å)"}, "shortest_distances_of_other_pairs_Å": {"V–V": 3.18}, "lowest_mixture_of_other_formulas": [{"formula": "V5S8", "space_group": "C2/m", "share_of_atoms": 0.542, "formation_energy_eV_per_atom": -1.218, "structure_is_from": "the Materials Project"}, {"formula": "Te", "share_of_atoms": 0.25}, {"formula": "VS4", "space_group": "C2/c", "share_of_atoms": 0.208, "formation_energy_eV_per_atom": -0.661, "structure_is_from": "the Materials Project"}], "energy_above_that_mixture_meV_per_atom": 66}, "structure": {"cell": {"a": 5.606, "b": 3.176, "c": 10.17, "beta": 99.29}, "sites": [["V", "1a", 0, 0, 0], ["V", "1e", 0.5, 0.5, 0], ["Te", "2m", 0.2485, 0, 0.5514], ["S", "2m", 0.3732, 0, 0.144], ["S", "2n", 0.1248, 0.5, 0.856]], "relaxed_in": "r²SCAN+rVV10", "before_relaxation": {"source": "a calculated one from the Alexandria database", "space_group": "P2/m", "cell": {"a": 5.526, "b": 3.153, "c": 10.933, "beta": 97.57}, "sites": [["V", "1a", 0, 0, 0], ["V", "1e", 0.5, 0.5, 0], ["Te", "2m", 0.2615, 0, 0.5503], ["S", "2m", 0.3678, 0, 0.1361], ["S", "2n", 0.1318, 0.5, 0.8637]]}}, "notes_on_the_results": {"notes": ["Through its 6 S, each V shares edges with 6 V. That count leaves out Te.", "The strongest bonds, judged by their lengths, form layers, and the shortest contact between those is Te–S at 3.46 Å.", "The magnetic order is undecided, since the lowest states are too close to rank with confidence."]}, "run_times": {"relaxation_and_ground_state": ["The learned potential PET-OMat, first guess at the structure, which DFT may not use (8 atoms): 11 s on 4 vCPUs (AMD EPYC).", "r²SCAN+rVV10 single point, 2 runs (8 atoms): 14 s (252 k-points, light settings) and 15 s (60 k-points, spin-polarised) on 4 vCPUs (AMD EPYC).", "r²SCAN+rVV10 single point, 26 runs (spin-polarised, light settings): from 9 s (8 atoms, 252 k-points) to 29 s (32 atoms, 72 k-points) on 16 vCPUs (AMD EPYC), summing to 6.5 min.", "r²SCAN+rVV10 relaxation, 10 runs (spin-polarised): from 22 s (8 atoms, 216 k-points, 9 steps) to 2.2 min (32 atoms, 128 k-points, 6 steps) on 16 vCPUs (AMD EPYC), summing to 11 min.", "r²SCAN+rVV10 single point (8 atoms, 240 k-points, spin-polarised, light settings): 75 s on 16 vCPUs (AMD EPYC).", "r²SCAN+rVV10 single point with band energies (8 atoms, 512 k-points, bands at 358 k-points, spin-polarised): 30 s on 16 vCPUs (AMD EPYC).", "r²SCAN+rVV10 single point with density of states (8 atoms, 135 k-points, 1,080-point k-mesh for the density of states, spin-polarised): 14 s on 16 vCPUs (AMD EPYC).", "r²SCAN+rVV10+SOC single point with density of states (8 atoms, 135 k-points, 1,080-point k-mesh for the density of states): 2.9 min on 16 vCPUs (AMD EPYC).", "Together these used 6.0 vCPU-hours."]}}